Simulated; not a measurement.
{"fragment": "CH2CNCH2", "formula": "C3H4N", "face": "NiSi(111)", "about": "Part of a network of reactions for the thermal atomic layer deposition of NiSi on itself. The slab was cut from the crystal at rev-vdW-DF2's lattice (a = 5.156, b = 3.364, c = 5.600 Å), and is 8.2 Å thick, with its lowest 57% of atoms held and Ni and Si outermost. In rev-vdW-DF2 it had the lowest surface energy, by only 1 to 3%, of 39 endings of 9 low-index faces that aren't polar, each in its smallest cell, at chemical potentials midway between those of the film's equilibria with its two neighbouring solids. In rev-vdW-DF2's tests of this slab with Cl, CO and an adatom, a finer k-mesh than the energies' moved an energy of adsorption by up to 0.01 eV (0.8%), a wider cell (where the site was the same) by 0.009 eV (0.7%), and more held layers by 0.03 eV (2.3%), where the percentages are of those energies' mean size.", "method": "Plane-wave PAW DFT. rev-vdW-DF2 made the structures and vibrations, from starts that learned potentials proposed, and r²SCAN+rVV10, optB88-vdW and RPBE are single points on those structures. optB88-vdW is close kin to rev-vdW-DF2, so their agreement shows little, and RPBE has no dispersion, so it binds large fragments too weakly. A star marks what is adsorbed. Each fragment is alone in its cell on a clean face, where a film that grows is crowded and rough. Energies are electronic, with no zero-point energy unless they say so. The slab is Ni42Si48, with its lowest 51 atoms held, in a cell of 1.16 nm² by 25 Å, with a dipole correction. Its k-mesh is 2×2 shifted for structures and 3×3 shifted for energies, which are extrapolated from a Gaussian smearing of 0.2 eV. Each energy had a search for lower electronic states. rev-vdW-DF2's also tested for a magnet, and the other methods have spin only where it found one. Free molecules and solids were relaxed in rev-vdW-DF2 too, in cells and meshes of their own, and each method has one cutoff for them and the slab. Atoms count as bonded within 1.22 times the sum of their covalent radii plus 0.1 Å, and hollows of different stacking aren't told apart. Wavenumbers are with the slab held still, so by the reduced mass the stretch of a bond to one of its atoms is too low, by up to about half where that atom is much the lighter.", "search": "The learned potential PET-MAD relaxed 112 starts, which were made by docking it at random sites. It then tried 64 changes to the lowest. Another learned potential relaxed 144 more starts. DFT relaxed 5 of the proposed structures.", "known_errors": ["Against 9 binding energies of H, O and small molecules on Ru, Rh and Ir, derived from measurements, the mean absolute error was 0.33 eV (29% of the mean size) in rev-vdW-DF2, 0.49 (43%) in r²SCAN+rVV10, 0.33 (29%) in optB88-vdW and 0.29 (25%) in RPBE. In rev-vdW-DF2, all of them were too strong. RPBE's error is mostly that of NH₃ and two alkanes, which it binds too weakly or not at all. In rev-vdW-DF2, 7 differences between them of over 0.2 eV (0.61 on average) were 25% off, and 100% had the right sign. So rev-vdW-DF2 missed our pass mark (0.2 eV and 25%, with differences under 50% off and 85% right in sign). Trends between faces are barely tested. No measured case had a halogen, a precursor or a large ligand, or was on Mo or a compound.", "A random 75 early fragments were searched again, about three times as hard and from another seed. In rev-vdW-DF2 that found a state over 0.1 eV lower (3% of a mean formation energy) in 6 of them, by at most 0.8 eV. The larger ones among them had had about 50 to 65 starts on PET-MAD, where later ones have 112."], "formation_energy_eV": {"reaction": "3 CH4(g) + NH3(g) → CH2CNCH2* + 5.5 H2(g)", "rev-vdW-DF2": 3.0, "r²SCAN+rVV10": 3.17, "optB88-vdW": 2.98, "RPBE": 4.43, "range": "1.45 eV, 43% of their mean size (0.19 eV without RPBE)", "signs": "agree"}, "in_rev-vdW-DF2": {"bonded": "C to 1 Si (×2); C to 1 Ni; N to 1 Si", "bonds_to_the_slab_Å": {"C1–Si(s)": [1.99], "C4–Ni(s)": [1.95], "N5–Si(s)": [1.83], "C6–Si(s)": [1.96]}, "own_bonds_Å": {"C1–H2": 1.09, "C1–H3": 1.1, "C1–C4": 1.46, "C4–N5": 1.34, "N5–C6": 1.47, "C6–H7": 1.1, "C6–H8": 1.1}, "bader_charge_e": -1.81, "bader_charges_e": {"C1": -0.54, "H2": 0.04, "H3": 0.02, "C4": 0.31, "N5": -1.42, "C6": -0.28, "H7": 0.03, "H8": 0.04}, "work_function_eV": {"clean": 4.92, "with_it": 4.39}, "d_band_centre_of_the_bonded_atoms_when_clean_eV": -2.02, "largest_move_of_a_slab_atom_Å": 0.87, "poses_and_their_eV_above_it_on_the_structures_mesh": [["C to 1 Si (×2); C to 1 Ni; N to 1 Si", 0.0], ["C to 1 Ni; C to 1 Ni and 1 Si; N to 1 Si; C to 1 Si", 0.04], ["C to 1 Si (×2); N to 1 Si", 0.05], ["C to 1 Ni; C to 1 Ni and 1 Si; N to 1 Si; C to 1 Si", 0.1], ["C to 1 Si (×2); C to 1 Ni and 1 Si; N to 1 Si", 0.36]], "structure_Å": "C1 0.00 0.00 1.66; H2 -0.75 0.69 2.06; H3 0.89 -0.04 2.31; C4 -0.54 -1.25 1.14; N5 0.21 -2.36 1.17; C6 1.60 -2.42 1.64; H7 1.82 -1.65 2.39; H8 1.78 -3.41 2.09; Si(s) 0.42 0.72 -0.14; Ni(s) -2.01 -1.35 -0.13; Si(s) -0.42 -3.46 -0.15; Si(s) 2.66 -2.27 0.00"}, "notes_on_the_results": {"doubts": ["It moves an atom of the slab by 0.87 Å, so it doesn't simply lie on the face as that was cut."]}, "run_times": ["a search for a fragment's poses with the learned potential PET-MAD (98 atoms): 771 s on 16 vCPUs (Intel Xeon).", "relaxations with a learned potential, and not DFT (98 atoms): 25 s on one shared H100.", "rev-vdW-DF2 relaxation of a slab, 6 runs (90 to 98 atoms): 40 to 370 s each on 16 vCPUs (AMD EPYC, Intel Xeon).", "rev-vdW-DF2 single point on a slab, with a search for lower electronic states, 4 runs (90 to 98 atoms): 27 to 638 s each on 16 vCPUs (AMD EPYC, Intel Xeon).", "r²SCAN+rVV10 single point on a slab, with a search for lower electronic states, 2 runs (90 to 98 atoms): 126 to 420 s each on 16 vCPUs (AMD EPYC, Intel Xeon).", "optB88-vdW single point on a slab, with a search for lower electronic states, 2 runs (90 to 98 atoms): 44 to 55 s each on 16 vCPUs (AMD EPYC).", "RPBE single point on a slab, with a search for lower electronic states, 2 runs (90 to 98 atoms): 29 to 57 s each on 16 vCPUs (AMD EPYC).", "rev-vdW-DF2 force constants of an adsorbate by finite differences in the DFT code, 2 runs (98 atoms): 377 to 872 s each on 16 vCPUs (AMD EPYC, Intel Xeon)."]}